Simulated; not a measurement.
{"formula": "TiAuSi", "space_group": "Pnma", "property": "plasma frequency and Fermi velocity", "method": {"name": "r²SCAN", "program": "The DFT code and BoltzTraP2 26.3.1", "known_error": "In our tests on 28 metals, its plasma frequencies missed the measured ones by 13% in the median and were mostly too high, most of all in the magnets Fe and FeSn, at 1.7 and 2.6 times the measured."}, "notes": ["BoltzTraP2 interpolated the bands from 1274 irreducible k-points. The sums over the Fermi surface are at 300 K, without spin–orbit coupling. The plasma frequency is Drude's, unscreened. All electrons are taken to have one mean free path λ, which isn't calculated. Correlations that make electrons heavier are left out."], "structure": {"cell": {"a": 6.432, "b": 3.895, "c": 7.535}, "sites": [["Ti", "4c", 0.0206, 0.25, 0.1745], ["Au", "4c", 0.1623, 0.25, 0.5732], ["Si", "4c", 0.2593, 0.25, 0.8824]], "relaxed_in": "r²SCAN", "starting_structure": "a calculated one from the Alexandria database"}, "values": {"plasma_frequency_eV": 2.41, "rms_fermi_velocity_1e5_m_per_s": 2.44, "resistivity_times_mean_free_path_1e-16_ohm_m2": 21.8, "lowest_plasma_frequency_eV": 2.1, "highest_plasma_frequency_eV": 2.9, "resistivity_times_mean_free_path_along_best_axis_1e-16_ohm_m2": 15.8, "resistivity_times_mean_free_path_along_worst_axis_1e-16_ohm_m2": 27.6}, "ground_state": {"method": "r²SCAN", "program": "dft", "energy_above_hull_meV_per_atom": 48, "magnetic_order": "none"}, "notes_on_the_results": {"notes": ["The plasma frequency is 2.90 eV along a, 2.15 along b and 2.10 along c, with a root mean square of 2.41. On their own k-mesh, these sums have 0.59 states per eV and atom at the Fermi level.", "The resistivity times λ is 15.8 × 10⁻¹⁶ Ω m² along a, 26.4 along b and 27.6 along c, with a harmonic mean of 21.8."]}, "run_times": {"this_property": ["r²SCAN single point with band energies, 7 runs (12 atoms, 240 k-points): from 9 s (bands at 84 k-points) to 30 s (bands at 1,274 k-points) on 16 vCPUs (AMD EPYC), summing to 2.0 min.", "BoltzTraP2, band interpolation and Boltzmann transport, 4 runs (12 atoms): from 4 s (5 bands, 84 irreducible k-points) to 12 s (6 bands, 1,274 irreducible k-points) on 4 vCPUs (AMD EPYC), summing to 26 s.", "Together these used 34 vCPU-minutes."]}}